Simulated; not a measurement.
{"formula": "BaAg5Sn7", "space_group": "Imm2", "property": "relaxed structure and formation energy", "method": {"name": "r²SCAN", "program": "dft", "known_error": "On alloys and other crystals with few anions or none in our tests, it missed measured formation enthalpies by 0.05 eV per atom and volumes by 1.5% on average. Its competing phases and elements may have used any of our builds. Put on one zero, their energies agreed within 0.13 meV per atom in nine of ten, but about one magnetic run in fifty ended in another state."}, "notes": ["The values with spin–orbit coupling rest on a further run, with no atom moved. All the others leave it out.", "The hull is built from a list of measured and predicted phases of these elements, in the same method. Most of those were relaxed by a learned potential and then loosely by DFT, which in a few left the potential's cell as it was.", "In our tests the cohesive energies of 22 transition metals missed by 0.4 eV per atom on average, and a compound carries its elements' errors in proportion.", "The states at the Fermi level are averaged over about 0.1 eV.", "A label such as Ag1 counts that element's sites, in the structure's order.", "The formation energy is relative to bcc Ba, fcc Ag and grey Sn.", "Our list of phases has no other structure of this formula, so none was compared.", "r²SCAN puts grey tin, the reference for Sn, about 0.1 eV per atom too far below white tin, the metal (against the real difference in Mehl et al., arXiv:2010.07168). So a metal's formation energy can be about 0.1 eV too high for each Sn atom, as our fit to measured intermetallics also finds, with a wide scatter. That changes its energy above the hull only where elemental Sn is a competing phase."], "structure": {"cell": {"a": 5.928, "b": 10.83, "c": 9.844}, "sites": [["Ba", "2a", 0, 0, 0], ["Ag", "2b", 0, 0.5, 0.2621], ["Ag", "8e", 0.2469, 0.2352, 0.7418], ["Sn", "2a", 0, 0, 0.3518], ["Sn", "2a", 0, 0, 0.6491], ["Sn", "2b", 0, 0.5, 0.7299], ["Sn", "4d", 0, 0.3037, 0.4884], ["Sn", "4d", 0, 0.3407, -0.0043]], "relaxed_in": "r²SCAN", "before_relaxation": {"source": "a calculated one from the Alexandria database", "space_group": "Imm2", "cell": {"a": 6.062, "b": 10.423, "c": 10.191}, "sites": [["Ba", "2a", 0, 0, 0], ["Ag", "2b", 0, 0.5, 0.2749], ["Ag", "8e", 0.2489, 0.2438, 0.7476], ["Sn", "2a", 0, 0, 0.3521], ["Sn", "2a", 0, 0, 0.6509], ["Sn", "2b", 0, 0.5, 0.724], ["Sn", "4d", 0, 0.2981, 0.4922], ["Sn", "4d", 0, 0.3491, 0.0043]]}}, "values": {"formation_energy_eV_per_atom": -0.043, "energy_above_hull_meV_per_atom": 127, "cohesive_energy_eV_per_atom": 3.06, "band_gap_eV": 0.0, "states_at_fermi_level_per_eV_per_atom": 0.34, "unenhanced_sommerfeld_coefficient_mJ_per_K2_per_mol_of_atoms": 0.79, "density_g_per_cm3": 7.92, "volume_Å3_per_atom": 24.31, "magnetic_order": "none", "formation_energy_with_spin_orbit_eV_per_atom": -0.04, "band_gap_with_spin_orbit_eV": 0.0, "states_at_fermi_level_with_spin_orbit_per_eV_per_atom": 0.33, "dimensions_of_bonding": 3, "is_polar": true, "nearest_neighbours_Å": {"Ag–Sn": 2.88, "Ag–Ag": 2.93, "Sn–Sn": 2.93, "Ba–Sn": 3.45}, "neighbours": {"Ba": "10 Sn at 3.45 to 3.73 Å and 10 Ag (2 at 3.78, 4 at 3.88 and 4 at 4.02 Å)", "Ag1": "4 Ag at 2.96 Å, 6 Sn (2 at 3.08, 2 at 3.14 and 2 at 3.17 Å) and 2 Ba at 3.78 Å [distorted icosahedron]", "Ag2": "7 Sn at 2.88 to 3.41 Å, 3 Ag (1 at 2.93, 1 at 2.96 and 1 at 3.00 Å) and 2 Ba at 3.88 and 4.02 Å", "Sn1": "5 Sn (1 at 2.93, 2 at 3.20 and 2 at 3.55 Å), 4 Ag at 3.41 Å and 1 Ba at 3.46 Å", "Sn2": "7 Sn (1 at 2.93, 2 at 3.65 and 4 at 3.75 Å), 6 Ag (4 at 3.08 and 2 at 3.17 Å) and 1 Ba at 3.45 Å", "Sn3": "6 Sn (2 at 3.13, 2 at 3.19 and 2 at 3.20 Å), 4 Ag at 3.22 Å and 2 Ba at 3.73 Å", "Sn4": "5 Ag (2 at 2.88, 2 at 2.99 and 1 at 3.08 Å), 5 Sn at 3.19 to 3.65 Å and 2 Ba at 3.65 Å", "Sn5": "5 Ag (2 at 2.97, 2 at 3.11 and 1 at 3.14 Å), 4 Sn (1 at 3.13, 2 at 3.35 and 1 at 3.45 Å) and 1 Ba at 3.69 Å"}, "lowest_mixture_of_other_formulas": [{"formula": "BaAgSn3", "space_group": "I4mm", "share_of_atoms": 0.385, "formation_energy_eV_per_atom": -0.442, "structure_is_by_analogy": true}, {"formula": "Ag", "share_of_atoms": 0.308}, {"formula": "Sn", "share_of_atoms": 0.308}], "energy_above_that_mixture_meV_per_atom": 127}, "notes_on_the_results": {"notes": ["DFT reaches this structure both by itself and after a learned potential has taken the relaxation's first steps. No distortion of lower symmetry was looked for, except any that an order of spins or orbitals brings, so the crystal may be unstable against one.", "No lower state came from starting with parallel spins."]}, "run_times": {"relaxation_and_ground_state": ["The learned potential PET-MAD, first guess at the structure, which DFT may not use (13 atoms): 16 s on 4 vCPUs (AMD EPYC).", "r²SCAN single point, 5 runs (13 atoms): from 33 s (96 k-points, light settings) to 58 s (96 k-points, spin-polarised, light settings) on 4 vCPUs (Intel Xeon), summing to 3.3 min.", "r²SCAN single point (13 atoms, 320 k-points): 51 s on 16 vCPUs (Intel Xeon).", "r²SCAN relaxation, 3 runs (13 atoms): from 42 s to 71 s (both of those: 144 k-points, 8 steps) on 16 vCPUs (Intel Xeon), summing to 3.0 min.", "r²SCAN relaxation (13 atoms, 45 k-points, 5 steps): 31 s on 4 vCPUs (Intel Xeon).", "r²SCAN single point with band energies (13 atoms, 160 k-points, bands at 139 k-points): 51 s on 16 vCPUs (Intel Xeon).", "r²SCAN single point with density of states (13 atoms, 75 k-points, 600-point k-mesh for the density of states): 34 s on 16 vCPUs (Intel Xeon).", "r²SCAN+SOC single point with density of states (13 atoms, 75 k-points, 600-point k-mesh for the density of states): 59 s on 16 vCPUs (Intel Xeon).", "Together these used 1.9 vCPU-hours."]}}